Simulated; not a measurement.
{"formula": "Sr2MgSbO6", "space_group": "R-3", "property": "magnetocrystalline anisotropy and orbital moments", "method": {"name": "r²SCAN with spin–orbit coupling, by second variation with a local stand-in for r²SCAN's exchange–correlation kernel in the spins' response", "program": "dft", "known_error": "On 20 ferromagnetic metals in our tests, given their measured structures and orders, it had the measured easy direction for 15 and the anisotropy constant within a factor of two for 10, but another order can reverse its sign."}, "notes": ["These values belong to the calculated collinear order, which may well not be the real one, and another order would have others.", "The finest k-mesh has 2,744 points, with 80 empty bands and a smearing of 0.1 eV.", "The remaining notes are on the crystal's structure and ground state.", "r²SCAN can give a metal moments that are too large, or that the real one lacks, and can choose the wrong order."], "caution": "The crystal's structure or ground state is in some doubt; see the notes after the results.", "values": {"anisotropy_constant_MJ_per_m3": null}, "structure": {"cell": {"a": 5.663, "c": 13.779}, "sites": [["Sr", "6c", 0, 0, 0.2499], ["Mg", "3a", 0, 0, 0], ["Sb", "3b", 0, 0, 0.5], ["O", "18f", 0.0071, 0.4711, 0.2485]], "relaxed_in": "r²SCAN", "starting_structure": "a calculated one from the Alexandria database"}, "ground_state": {"method": "r²SCAN", "program": "dft", "energy_above_hull_meV_per_atom": 36, "magnetic_order": "ferromagnetic"}, "notes_on_the_results": {"notes": ["None of the figures below is given as a value, since it is an oxide or a halide that comes out as a metal, which is often false and then spoils the anisotropy.", "Spin–orbit coupling is added to the collinear state by second variation. In r²SCAN the spin moments within atomic spheres are O 0.16 μB. The net spin moment gives μ₀M = 0.09 T.", "The spins come out lying in the plane at right angles to c. Along c they cost 0.0011 meV per magnetic atom more, so K = −0.0086 MJ/m³, to within about 0.0045 from the k-points and their smearing.", "Orbital moments within atomic spheres are all under 0.002 μB.", "The remaining notes are on the crystal's structure and ground state.", "The crystal's relaxation began in space group P-1 with 10 atoms in the primitive cell, and ended within 0.03 Å of the higher symmetry of space group R-3.", "The crystal's carriers and moments are those of holes in its anions' p bands. A functional without exact exchange spreads such holes too far, and so can a hybrid on the same symmetric structure. A real crystal would probably trap them, on single anions or in bonds between two, and not be a magnetic metal."]}, "run_times": {"this_property": ["r²SCAN single point with force-theorem magnetic anisotropy, 2 runs (10 atoms, 7×7×7 k-mesh, spin-polarised): 55 s and 3.8 min (14×14×14 k-mesh for the non-self-consistent bands) on 16 vCPUs (AMD EPYC).", "pymatgen, Ewald sums of magnetic dipoles: 1 s on 4 vCPUs (AMD EPYC).", "Together these used 76 vCPU-minutes."]}}